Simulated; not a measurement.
{"material": "amorphous Hf₄₇Al₂₅Zr₁₆Ta₁₂ oxide", "family": "amorphous high-κ oxides", "design": {"base": "Hf", "second": "Zr", "second_percent": 16, "third": "Al", "third_percent": 25, "fourth": "Ta", "fourth_percent": 12, "nitrogen": 0}, "nominal_atomic_percent": {"Al": 8.52, "Hf": 16.01, "O": 65.93, "Ta": 4.09, "Zr": 5.45}, "method": "One cell of this glass, which learned potentials quenched from the melt and DFT then relaxed. One cell's values scatter about the glass's. Springs kept the hot anions from pairing. So fast a quench leaves more disorder than a real glass has, and the composition may really crystallise or unmix. VASP then calculated the cells in r²SCAN+rVV10 at one k-point, without spin. A cell counts as relaxed if no force is over 0.15 eV/Å. A learned potential proposes how the ions follow a strain or a field, and directions in which it slides are pinned. That can leave one cell's modulus a fifth too high. The moduli are Voigt's averages, an upper bound. Neighbours are counted within 1.32 times the cation's usual distance to its three nearest anions, and their means are over the cations. The mean bond length averages each kind of bond's median. The formation energy is from the elements' crystals and molecules, whose runs had their own cutoff and k-meshes, with no correction. The electrons' responses are plain r²SCAN's. The spectrum is of independent electrons on a finer mesh, with the empty bands raised by HSE06's shift. Tauc's line is fitted where α is 30,000 to 200,000 per cm, and no gap is given where it ends well below the cells' lowest transitions. The index is at 633 nm, from ε∞ in a finite field, with that spectrum's dispersion.", "check_against_measurements": {"summary": "Against measurements on dense films and bulk glasses of oxides and oxynitrides, this method's mean error, and its root-mean-square error in a change, were: density 1% low and 5% (45 cases); Young's modulus 18% low and 21% (29 cases); index 1% high and 3% (34 cases); dielectric constant κ 3% low and 37% (76 cases); Tauc gap 13% low and 23% (31 cases, and 1 with no value). Over amorphous materials of all sorts, they were 1% high and 2% for 50 bond lengths, and 1% high and 13% for 53 coordination numbers. No formation energy or thermal conductivity was compared.", "properties": {"density": {"bar": "met", "least_change_taken_as_resolved": "12%"}, "Young's modulus": {"bar": "missed, with an error in a change of 21% (23% among films), against a bar of 11% and 64% for predicting no change", "least_change_taken_as_resolved": "26%"}, "refractive index": {"bar": "missed, with an error in a change of 4.1% among films, against a bar of 3.5% and 19% for predicting no change", "least_change_taken_as_resolved": "7%"}, "dielectric constant κ": {"bar": "missed, with an error in a change of 37% (45% among films), against a bar of 15% and 90% for predicting no change", "least_change_taken_as_resolved": "57%"}, "Tauc gap": {"bar": "missed, with an error in a change of 23%, against a bar of 9% and 39% for predicting no change", "least_change_taken_as_resolved": "26%"}, "mean bond length": {"bar": "missed, with an error in a change of 2.7% among films, against a bar of 2% and 22% for predicting no change", "least_change_taken_as_resolved": "4%"}, "mean coordination number": {"bar": "missed, with an error in a change of 13% (15% among films), against a bar of 10% and 69% for predicting no change", "least_change_taken_as_resolved": "17%"}}}, "atoms_in_the_cell": {"Al": 8, "Hf": 16, "O": 66, "Ta": 4, "Zr": 6}, "density_g_per_cm3": 7.226, "youngs_modulus_gpa": 130.859, "mean_coordination": 5.971, "mean_bond_length_angstrom": 2.043, "formation_energy_ev_per_atom": -3.506, "static_dielectric_constant": 16.468, "refractive_index": 2.024, "tauc_gap_ev": 4.914, "bulk_modulus_gpa": 125.913, "shear_modulus_gpa": 49.314, "electronic_dielectric_constant": 3.976, "hse06_gap_between_levels_at_gamma_ev": 4.486, "failures": [], "structure_from_the_learned_potential": {"cubic_cell_side_angstrom": 10.751, "positions_angstrom": {"Al": [[1.286, 4.447, 7.587], [5.643, 5.615, 6.582], [5.186, 8.015, 8.699], [3.526, 3.585, 2.796], [8.701, 9.671, 1.7], [4.823, 1.389, 0.984], [7.253, 6.336, 9.399], [0.68, 6.132, 4.509]], "Hf": [[2.631, 1.257, 7.842], [9.124, 8.898, 5.245], [5.298, 8.598, 0.975], [2.63, 6.387, 2.315], [2.389, 7.073, 9.564], [9.62, 6.907, 2.116], [8.153, 4.521, 4.331], [6.012, 5.1, 1.244], [10.377, 0.137, 7.493], [2.743, 3.825, 10.569], [10.166, 8.429, 9.54], [6.464, 0.26, 7.01], [2.294, 9.826, 1.193], [9.378, 4.436, 10.119], [9.867, 6.55, 7.054], [8.594, 3.23, 7.391]], "O": [[1.062, 0.533, 0.671], [9.407, 2.472, 9.187], [4.744, 1.537, 7.501], [0.306, 1.998, 3.803], [5.848, 3.854, 7.138], [6.058, 6.502, 8.068], [7.65, 4.373, 8.9], [2.534, 5.814, 0.4], [9.896, 8.88, 7.453], [7.211, 9.047, 4.519], [2.459, 6.15, 4.308], [0.904, 1.328, 8.861], [6.931, 9.744, 1.639], [8.121, 0.542, 3.491], [2.659, 8.868, 5.287], [8.94, 6.786, 8.996], [6.879, 3.796, 2.403], [9.855, 10.468, 9.446], [2.233, 3.033, 7.041], [0.736, 7.009, 2.76], [7.234, 1.756, 8.113], [2.315, 4.968, 8.903], [1.008, 5.601, 6.291], [10.126, 2.002, 6.532], [5.052, 7.274, 5.652], [9.116, 0.512, 1.034], [0.668, 7.156, 8.533], [10.638, 10.53, 5.151], [10.625, 7.493, 5.289], [4.149, 10.533, 0.784], [3.641, 2.614, 1.347], [2.054, 10.399, 3.091], [1.538, 10.409, 7.134], [6.415, 5.336, 4.96], [4.284, 5.12, 2.4], [3.317, 8.13, 1.785], [2.958, 1.085, 5.664], [1.896, 4.205, 2.517], [9.277, 2.915, 0.815], [8.943, 2.879, 3.264], [9.254, 8.298, 0.635], [8.91, 4.892, 6.188], [8.08, 6.339, 3.29], [5.756, 1.236, 2.497], [9.37, 8.808, 3.104], [8.216, 7.377, 6.116], [1.238, 8.564, 10.594], [5.013, 4.435, 10.357], [0.846, 3.128, 0.158], [5.651, 0.473, 5.207], [4.237, 2.965, 4.182], [3.61, 2.334, 9.473], [6.387, 7.764, 10.164], [5.911, 6.983, 2.028], [3.903, 5.102, 6.353], [5.062, 9.029, 3.281], [10.241, 4.99, 3.758], [10.352, 4.572, 8.247], [6.272, 1.965, 0.106], [8.442, 10.741, 6.25], [7.733, 5.556, 0.256], [10.268, 5.332, 0.992], [4.01, 8.293, 10.11], [7.965, 2.66, 5.454], [5.758, 9.503, 7.944], [3.526, 7.454, 7.934]], "Ta": [[10.424, 1.406, 10.485], [1.887, 10.487, 4.955], [6.186, 10.457, 3.611], [9.445, 1.511, 4.714]], "Zr": [[0.02, 3.558, 2.313], [5.706, 2.911, 9.002], [6.327, 7.284, 4.081], [7.671, 1.934, 1.831], [4.153, 3.106, 6.05], [3.116, 7.029, 6.017]]}}, "structure_relaxed_by_dft": {"cubic_cell_side_angstrom": 10.745, "positions_angstrom": {"Al": [[1.293, 4.439, 7.573], [5.624, 5.598, 6.574], [5.178, 7.991, 8.708], [3.535, 3.586, 2.795], [8.692, 9.658, 1.681], [4.818, 1.391, 0.98], [7.247, 6.308, 9.388], [0.676, 6.136, 4.491]], "Hf": [[2.632, 1.249, 7.851], [9.117, 8.898, 5.24], [5.288, 8.603, 0.985], [2.631, 6.39, 2.316], [2.377, 7.072, 9.559], [9.602, 6.905, 2.108], [8.149, 4.519, 4.322], [6.019, 5.127, 1.249], [10.348, 0.141, 7.497], [2.752, 3.838, 10.559], [10.155, 8.418, 9.519], [6.456, 0.259, 7.031], [2.29, 9.816, 1.195], [9.388, 4.439, 10.113], [9.862, 6.541, 7.038], [8.593, 3.233, 7.389]], "O": [[1.072, 0.541, 0.683], [9.416, 2.472, 9.175], [4.751, 1.517, 7.516], [0.32, 2.007, 3.818], [5.845, 3.843, 7.132], [6.054, 6.486, 8.055], [7.646, 4.372, 8.911], [2.52, 5.82, 0.402], [9.87, 8.874, 7.444], [7.214, 9.056, 4.506], [2.453, 6.141, 4.303], [0.908, 1.313, 8.866], [6.926, 9.738, 1.646], [8.119, 0.555, 3.492], [2.644, 8.854, 5.291], [8.931, 6.774, 8.975], [6.884, 3.811, 2.4], [9.857, 10.456, 9.45], [2.232, 3.022, 7.047], [0.733, 7.009, 2.746], [7.241, 1.759, 8.111], [2.316, 4.968, 8.891], [1.0, 5.593, 6.276], [10.116, 1.997, 6.538], [5.031, 7.25, 5.646], [9.109, 0.513, 1.037], [0.667, 7.15, 8.506], [10.622, 10.524, 5.133], [10.617, 7.491, 5.282], [4.141, 10.532, 0.782], [3.644, 2.622, 1.343], [2.048, 10.38, 3.095], [1.513, 10.417, 7.107], [6.419, 5.327, 4.966], [4.283, 5.123, 2.389], [3.327, 8.132, 1.79], [2.97, 1.091, 5.664], [1.904, 4.197, 2.525], [9.275, 2.922, 0.809], [8.941, 2.879, 3.253], [9.243, 8.293, 0.619], [8.908, 4.891, 6.182], [8.075, 6.331, 3.286], [5.758, 1.242, 2.487], [9.365, 8.804, 3.089], [8.193, 7.368, 6.084], [1.23, 8.559, 10.581], [5.011, 4.449, 10.354], [0.849, 3.134, 0.155], [5.674, 0.508, 5.219], [4.271, 2.965, 4.166], [3.602, 2.33, 9.475], [6.359, 7.711, 10.176], [5.909, 6.995, 2.052], [3.885, 5.073, 6.333], [5.047, 9.043, 3.291], [10.231, 4.995, 3.75], [10.355, 4.565, 8.232], [6.27, 1.966, 0.099], [8.437, 10.742, 6.253], [7.752, 5.562, 0.27], [10.274, 5.333, 0.986], [3.989, 8.301, 10.11], [7.968, 2.664, 5.446], [5.765, 9.485, 7.969], [3.536, 7.434, 7.936]], "Ta": [[10.423, 1.41, 10.487], [1.881, 10.482, 4.965], [6.179, 10.464, 3.617], [9.44, 1.511, 4.712]], "Zr": [[0.028, 3.557, 2.317], [5.705, 2.912, 9.003], [6.335, 7.281, 4.107], [7.668, 1.94, 1.829], [4.16, 3.073, 6.037], [3.091, 7.009, 6.024]]}}, "run_times": ["melt and quench on the learned potential PET-MAD-S 1.6 (with VASP's single points, to correct its pressure), 6 runs (97 to 102 atoms): 4,294 to 6,239 s each on 4 vCPUs (AMD EPYC).", "r²SCAN+rVV10 relaxation in VASP, 6 runs (97 to 102 atoms): 342 to 574 s each on 16 vCPUs (AMD EPYC, Intel Xeon).", "r²SCAN response to a field in VASP, 4 runs (97 to 102 atoms): 851 to 2,291 s each on 16 vCPUs (AMD EPYC, Intel Xeon).", "r²SCAN+rVV10 force constants in VASP, 4 runs (97 to 102 atoms): 632 to 938 s each on 16 vCPUs (AMD EPYC, Intel Xeon).", "r²SCAN+rVV10 elastic constants in VASP, 6 runs (97 to 102 atoms): 761 to 1,141 s each on 16 vCPUs (AMD EPYC, Intel Xeon).", "HSE06 levels in VASP, 4 runs (97 to 102 atoms): 200 to 275 s each on 16 vCPUs (AMD EPYC, Intel Xeon).", "r²SCAN optical spectrum in VASP, 4 runs (97 to 102 atoms): 681 to 778 s each on 16 vCPUs (AMD EPYC)."]}